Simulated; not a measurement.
{"formula": "Tl3ScPu2Se6", "space_group": "C2/m", "property": "electric field gradients and quadrupole couplings", "method": {"name": "r²SCAN+rVV10", "program": "dft", "known_error": "In our tests on 74 crystals, none a known magnet or with a U, 83 quadrupole couplings lay typically 10% from the measured ones, but small ones can be far off, and in four salts with nearly degenerate d orbitals Fe's Mössbauer splittings were mostly 1.6 to 3 times too large."}, "notes": ["The gradients are for atoms at rest. Vzz is the tensor's principal value of largest size. A coupling is the size of eQVzz/h, for the isotope's tabulated quadrupole moment Q (Stone, IAEA, INDC(NDS)-0833, 2021). A site's number counts its element's sites in the structure's order.", "Spin–orbit coupling is left out, which can move the gradients at and beside Tl and Pu. In our tests it moved some heavy elements' by next to nothing, and Bi's in Bi₂Se₃ by over half.", "We haven't compared a gradient at Tl1 and Tl2 with measurement, so the known error doesn't cover it.", "The remaining notes are on the crystal's structure and ground state.", "A partly filled 5f shell has several states in r²SCAN, and a calculation can end in one that is up to 0.1 eV per atom above the lowest, with another gap and another ranking of the magnetic orders.", "r²SCAN puts the filled 5f levels of plutonium too high and the empty ones too low, so the real gap may be much wider than r²SCAN's.", "With spin–orbit coupling a gap in r²SCAN+rVV10 is usually too narrow, so it needn't be nearer the real one than the gap without.", "r²SCAN+rVV10 can choose the wrong magnetic order, or give one to a crystal that really has none."], "caution": "Some of these results are doubtful; see the notes after them.", "values": {"sites": {"Tl1": {"Vzz_1e21_V_per_m2": -7.69, "asymmetry": 0.81}, "Tl2": {"Vzz_1e21_V_per_m2": -6.39, "asymmetry": 0.18}, "Sc": {"Vzz_1e21_V_per_m2": 0.45, "asymmetry": 0.15, "Vzz_axis": "towards a neighbouring Se", "isotope": "45Sc", "quadrupole_coupling_size_MHz": 2.37, "highest_NQR_line_MHz": 0.507}, "Pu": {"Vzz_1e21_V_per_m2": null}, "Se1": {"Vzz_1e21_V_per_m2": 4.56, "asymmetry": 0.54}, "Se2": {"Vzz_1e21_V_per_m2": 4.06, "asymmetry": 0.9}}}, "structure": {"cell": {"a": 7.204, "b": 12.441, "c": 7.981, "beta": 107.4}, "sites": [["Tl", "2a", 0, 0, 0], ["Tl", "4g", 0, 0.329, 0], ["Sc", "2d", 0, 0.5, 0.5], ["Pu", "4h", 0, 0.1661, 0.5], ["Se", "4i", 0.2534, 0, 0.7077], ["Se", "8j", 0.2253, 0.3422, 0.7024]], "relaxed_in": "r²SCAN+rVV10", "starting_structure": "a calculated one from the Alexandria database"}, "ground_state": {"method": "r²SCAN+rVV10", "program": "dft", "energy_above_hull_meV_per_atom": 6, "magnetic_order": "antiferromagnetic"}, "notes_on_the_results": {"notes": ["In 10²¹ V/m², Vzz comes out as +11.6 (asymmetry 0.47) at Pu. That isn't given as a value, since the f shell may be partly filled, and this calculation can't be relied on for which of its orbitals are filled.", "The gradients are those of the magnetic state, whose order, uneven filling of the orbitals or slight distortion can give a site a gradient or an asymmetry that the structure's symmetry forbids. Where it makes a site's atoms differ, the largest is given. Vzz runs from −7.69 to −7.28 at Tl1, from −6.39 to −6.18 at Tl2, from +4.06 to +4.56 at Se1 and from +3.54 to +4.06 at Se2. An NQR line leaves out the hyperfine field of that order, which would split it.", "Where the asymmetry is near 1, Vzz's sign and axis say little.", "The remaining notes are on the crystal's structure and ground state.", "The ground state's moments on plutonium are the spins alone, without the orbital moments that spin–orbit coupling brings. The real moments on plutonium, and their order, may be quite different, or they may vanish.", "In its magnetic order, a distortion shifts atoms by up to 0.02 Å, which is averaged out in the structure that is given.", "The ground state's band edges weren't searched for again with spin–orbit coupling, so its gap with that may be too wide."]}, "run_times": {"this_property": ["r²SCAN+rVV10 single point with electric field gradients (48 atoms, 48 k-points, spin-polarised): 31 min on 32 vCPUs (Intel Xeon)."]}}